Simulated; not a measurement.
{"material": "amorphous Ti₈₉Si₁₁ oxide", "nominal_atomic_percent": {"O": 66.67, "Si": 3.67, "Ti": 29.67}, "how_its_cells_were_made": "The learned potential PET-MAD-S 1.6 cooled 6 melts of about 100 atoms (starting temperature 2600 to 3300 K) at 58 to 72 K/ps, with its pressure corrected to DFT's, to 45% of their starting temperature, and then to 300 K in a few ps. VASP, in r²SCAN+rVV10 without spin, then relaxed each glass's atoms and volume at 0 K. Springs kept the hot anions from pairing. So fast a quench leaves more disorder than a real glass has, and the composition may really crystallise or unmix.", "cell": "Number 2 of 6. One cell's values scatter about the glass's.", "atoms_in_the_cell": {"O": 66, "Si": 3, "Ti": 30}, "structure": {"method": "A learned potential's quench, last relaxed in r²SCAN+rVV10 by our DFT code.", "cubic_cell_side_angstrom": 10.459, "positions_angstrom": {"O": [[5.37, 4.36, 8.24], [1.57, 7.08, 4.0], [9.99, 3.2, 1.61], [7.22, 10.31, 7.72], [4.71, 6.81, 9.22], [5.59, 10.19, 5.94], [5.83, 2.04, 4.94], [0.03, 3.36, 6.32], [7.2, 9.95, 10.44], [7.92, 10.14, 2.88], [3.28, 3.97, 10.0], [5.27, 1.56, 7.99], [7.5, 7.99, 8.45], [0.11, 9.49, 4.53], [6.88, 6.09, 3.51], [3.72, 1.4, 10.18], [7.0, 1.97, 2.73], [9.7, 10.39, 7.98], [4.37, 7.27, 4.07], [1.88, 4.87, 2.12], [2.5, 10.16, 1.89], [3.3, 1.13, 3.58], [8.51, 3.78, 10.08], [6.88, 6.08, 0.33], [4.48, 2.99, 2.41], [9.14, 8.51, 6.21], [5.29, 0.39, 1.2], [9.7, 5.71, 1.07], [0.26, 9.78, 2.09], [2.61, 4.16, 7.23], [9.72, 9.07, 10.31], [1.27, 8.73, 8.74], [8.9, 1.12, 0.85], [5.58, 9.73, 3.43], [7.66, 2.63, 7.5], [6.51, 2.33, 10.18], [5.11, 4.42, 4.48], [2.4, 6.61, 8.52], [1.26, 7.47, 6.38], [4.12, 8.42, 6.74], [1.71, 2.06, 8.18], [2.18, 2.49, 1.42], [3.09, 8.95, 10.39], [5.12, 9.43, 8.82], [3.43, 1.74, 6.01], [3.99, 6.05, 6.23], [9.34, 6.13, 5.71], [10.01, 6.73, 8.3], [2.71, 9.41, 4.86], [2.91, 10.21, 7.8], [5.24, 8.03, 1.07], [9.63, 7.08, 3.24], [1.28, 7.53, 1.16], [7.83, 5.21, 7.84], [7.84, 8.08, 1.65], [2.3, 3.44, 4.53], [6.58, 7.23, 6.21], [0.85, 0.73, 6.29], [10.43, 4.54, 3.76], [0.69, 3.91, 9.89], [4.5, 5.64, 1.2], [1.17, 0.6, 10.05], [7.52, 4.22, 2.01], [0.66, 1.55, 3.59], [8.1, 0.7, 5.4], [7.86, 3.72, 4.84]], "Si": [[1.0, 7.29, 7.99], [9.89, 4.25, 0.35], [5.36, 6.65, 0.25]], "Ti": [[2.01, 2.59, 9.92], [7.8, 2.52, 1.05], [6.54, 1.41, 6.76], [3.82, 5.28, 7.95], [7.94, 6.28, 1.9], [9.48, 4.36, 5.26], [3.67, 10.32, 6.14], [9.04, 9.86, 1.43], [6.04, 8.8, 7.25], [0.91, 3.19, 2.85], [1.31, 9.3, 0.46], [10.3, 7.65, 4.87], [0.75, 6.4, 2.38], [1.52, 10.41, 3.52], [1.1, 0.27, 8.19], [3.46, 4.22, 1.35], [1.77, 2.8, 6.4], [6.63, 3.69, 3.55], [8.33, 9.49, 9.1], [6.76, 0.52, 4.03], [7.05, 3.77, 8.72], [3.69, 1.14, 1.71], [3.03, 7.47, 5.28], [3.42, 8.42, 8.79], [9.62, 10.31, 6.03], [5.37, 0.75, 9.69], [6.27, 9.28, 1.78], [5.6, 6.23, 4.86], [8.41, 6.75, 7.29], [3.95, 2.69, 4.41]]}}, "density": {"method": "The volume that VASP's r²SCAN+rVV10 gave after the learned potential's quench.", "known_error": "It was 4% from the measured density (root mean square) in 45 oxide glasses and dense films.", "g_per_cm3": 3.74}, "thermal_conductivity": {"method": "Calculated by the harmonic theory of Allen and Feldman, in r²SCAN+rVV10 without spin, by our plane-wave PAW DFT code. That relaxed the cell's atoms again at its volume, to 0.003 eV/Å, and found its force constants by perturbation theory, at 500 eV and Γ. They were interpolated to 4×4×4 wavevectors, with the long-ranged forces of the Born charges. A mode's diffusivity sums its couplings to the others by the heat flux, and we gave that sum's delta function a Gaussian's standard deviation of 1.3 meV, which is four spacings of the lower half of the modes. The modes have Bose–Einstein statistics, and the structure is frozen at every temperature. Anharmonicity, the long free paths of sound waves, any electrons' heat and a film's interfaces are left out.", "known_error": "It usually reads low, and it failed its check on films. For about 55 bulk oxide glasses at room temperature, it gave a median 0.8 of the measured value, and 0.65 to 1.1 for eight in ten. About a quarter of those were measured as diffusivities, which we multiplied by our own heat capacities. For 19 oxide and nitride films the median was 0.8 too, but that range was 0.5 to 1.6, and it predicted the changes between one laboratory's films no better than assuming none. In–Zn and In–Ga–Zn oxides read 0.45 to 0.75, and no oxide of Hf or Zr could be checked. Other temperatures are nearly unchecked, and the cold values can be much lower still, as Si₃N₄'s was at 100 K.", "at_300_k_w_per_m_k": 1.11, "along_x_y_and_z_at_300_k_w_per_m_k": [1.15, 1.12, 1.07], "by_temperature_w_per_m_k": {"100 K": 0.498, "150 K": 0.732, "200 K": 0.903, "250 K": 1.03, "300 K": 1.11, "400 K": 1.22, "500 K": 1.29, "600 K": 1.33}}, "dielectric_response": {"method": "Perturbation theory in r²SCAN+rVV10 by our DFT code, on a shifted 2×2×2 mesh, with the ions' part from the harmonic modes at Γ. One soft mode can dominate that part in a cell.", "known_error": "These weren't themselves checked against measurements. In 356 oxide cells both constants were a median 2% above those of a method in VASP, whose static constant erred by about 25% against measured oxides. That one was 1.6 to 1.8 times too high for five of nine films with much La or Zr, and only 0.4 to 0.6 of the four highest measured constants, those of Nb₂O₅, SrTa₂O₆, LaLuO₃ and a bismuth borate.", "electronic_dielectric_constant": 5.21, "static_dielectric_constant": 28.8, "mean_born_charges_e": {"O": -2.56, "Si": 4.02, "Ti": 5.24}}, "run_times": ["r²SCAN+rVV10 relaxation, perturbation theory with a field and Allen–Feldman sums in our DFT code (99 atoms): 553 s on 16 vCPUs (AMD EPYC)."]}